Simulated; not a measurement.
{"formula": "SrScPd2Al", "space_group": "I-4m2", "property": "orbital make-up of the electronic states", "method": {"name": "r²SCAN, with Löwdin's projections of the states", "program": "our DFT code", "known_error": "In our tests on 61 crystals, our DFT code and VASP agreed within 0.05 eV on a centre and 1 point on a share nine times in ten, but another choice of orbitals often changes a share by 10 to 60% of itself, and typically moves a centre by 0.1 eV, or by 0.3 for an early metal's d and 0.7 for a metal's p."}, "notes": ["Our DFT code projects the states on free atoms' orbitals, made orthogonal by Löwdin's method, and our own script averages over energy, so counts and shares are approximate.", "A shell's centre is the mean energy of the middle 80% of its filled states, over all its element's atoms, and its marks are the means around their 10% and 90% points. Its count includes its share of the bonds, so a formally empty shell has one too.", "Energies are from the Fermi level, and states are counted down to −12 eV, or −17 for Sc 3d and Al 3p. A shell may have gaps between its marks, so its centre is a mean and needn't be a level. Weight in a distant band can pull a mark far out, and the centre too.", "Densities of states are of both spins, and are converged to about 5%, except beside narrow peaks and in dips. Those at the Fermi level are averaged over about 0.1 eV, so beside a steep edge they take in its tail.", "The rest of the states lies in shells that aren't named, such as most elements' outer s, or in no orbital, as between the atoms. Most metals' empty p shells aren't projected on, so their neighbours' counts and shares take in part of that weight.", "The empty d shell of Sr is projected on for the shares, and not for the counts.", "The d shells of Sr and Sc are wide enough to take in part of the neighbours' states, so their weight in the filled states and at the Fermi level can be too high."], "values": {"filled_shells": {"Sc 3d": {"electrons_per_atom": 1.8, "centre_eV": -2.36, "lower_mark_eV": -4.7, "upper_mark_eV": -0.2}, "Pd 4d": {"electrons_per_atom": 9.4, "centre_eV": -3.61, "lower_mark_eV": -4.3, "upper_mark_eV": -2.8}, "Al 3p": {"electrons_per_atom": 2.4, "centre_eV": -2.62, "lower_mark_eV": -4.5, "upper_mark_eV": -0.3}}, "states_at_the_fermi_level_per_eV_per_atom": 0.64, "mean_states_per_eV_per_atom_in_ranges_from_the_fermi_level": {"−1.5 to 0 eV": 0.4, "−0.3 to 0 eV": 0.57, "0 to 0.3 eV": 0.73, "0 to 1.5 eV": 0.78}, "shares_at_the_fermi_level_percent": {"Sc 3d": 26, "Al 3p": 24, "Sr 4d": 18, "Pd 4d": 11, "the rest": 21}, "states_at_the_fermi_level_per_eV_per_atom_of_its_element": {"Sr 4d": 0.56, "Sc 3d": 0.84, "Pd 4d": 0.18, "Al 3p": 0.76}}, "structure": {"cell": {"a": 4.293, "c": 11.804}, "sites": [["Sr", "2a", 0, 0, 0], ["Sc", "2c", 0, 0.5, 0.25], ["Pd", "4e", 0, 0, 0.3822], ["Al", "2d", 0, 0.5, 0.75]], "relaxed_in": "r²SCAN", "starting_structure": "a calculated one from the Alexandria database"}, "ground_state": {"method": "r²SCAN", "program": "our DFT code", "energy_above_hull_meV_per_atom": 67, "magnetic_order": "none"}, "notes_on_the_results": {"notes": ["Within 1.5 eV of the Fermi level the density of states, per eV and atom and averaged over about 0.1 eV, is highest (1.11) at +1.40 eV. Within 1.5 eV of the Fermi level it is lowest (0.17) at −0.85 eV."]}, "run_times": {"this_property": ["Our DFT code, r²SCAN single point with density of states, 2 runs (5 atoms, 9×9×9 k-mesh, 16×16×16 k-mesh for the density of states): 59 to 63 s each on 4 vCPUs (AMD EPYC).", "Of these, the runs added for the analysis of the shells (methods run: r²SCAN) used 3.9 vCPU-minutes.", "Of these, the runs added for the analysis of the Fermi level (methods run: r²SCAN) used 4.2 vCPU-minutes.", "A calculation may also rest on runs that weren't added for it."]}}